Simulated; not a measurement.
{"formula": "Ca3ZnIn12", "space_group": "P4/mmm", "property": "optical response and colour of a metal", "method": {"name": "r²SCAN", "program": "dft", "known_error": "In our tests on 21 metals, its reflectance near 633 nm missed the measured one by 4 percentage points in the median, but by 19 to 28 in copper, TiN and AuAl₂, and in an earlier test by 38 in VN."}, "notes": ["The spectrum is that of independent particles, without local fields or spin–orbit coupling. The free electrons' damping isn't calculated, but taken as 0.1 eV. The transitions between bands are smeared by 0.1 eV, and their lifetimes, which would smooth peaks and dips, are left out.", "A reflectance is a flat surface's at normal incidence, and the colour is that of its mirror reflection in daylight. They and ε are means over polarisations. The film is free-standing and has that mean ε, and the sunlight is AM1.5G. The sphere is far smaller than the wavelength, and a value for a range is a mean over photon energy.", "The lowest plasmon is taken as the first energy at which ε₁ rises through zero with an ε₂ under 2, or under 5 if that zero is sharp. The strongest peak of energy loss can lie far higher. Over 8 eV ε₁ often grazes zero, so the plasmon can be many eV wide, and another zero could have counted. Its energy hasn't been tested against measurement."], "values": {"unscreened_plasma_energy_of_free_electrons_eV": 5.96, "least_unscreened_plasma_energy_over_polarisations_eV": 4.47, "polarisation_of_plasmon_and_onset": "across c", "lowest_plasmon_eV": 11.43, "interband_onset_eV": null, "reflectance_percent": {"450 nm": 82, "550 nm": 85, "633 nm": 86, "650 nm": 85}, "permittivity_at_633_nm": {"ε1": -32, "ε2": 17}, "interband_ε2": {"0.5 eV": 126, "0.75 eV": 114, "1 eV": 78, "1.25 eV": 49, "1.5 eV": 33, "2 eV": 15, "3 eV": 5.9, "5 eV": 3.4}, "plasmonic_quality_−ε1/ε2_at_633_nm": 1.9, "colour_CIELAB": {"L*": 94, "a*": 0, "b*": 2, "C*": 2}, "sunlight_absorbed_by_an_opaque_piece_percent": 15, "daylight_through_a_10_nm_film_percent": 20, "width_of_hyperbolic_range_eV": 0.0, "absorption_of_a_small_sphere_in_water_um2_per_um3": {"400 to 700 nm": 7.8, "700 to 1350 nm": 1.5}, "mean_interband_ε2_from_800_to_2500_nm": 78}, "structure": {"cell": {"a": 4.648, "c": 18.664}, "sites": [["Ca", "1a", 0, 0, 0], ["Ca", "2g", 0, 0, 0.2567], ["Zn", "1b", 0, 0, 0.5], ["In", "1c", 0.5, 0.5, 0], ["In", "1d", 0.5, 0.5, 0.5], ["In", "2h", 0.5, 0.5, 0.2476], ["In", "4i", 0, 0.5, 0.1276], ["In", "4i", 0, 0.5, 0.3866]], "relaxed_in": "r²SCAN", "starting_structure": "a calculated one from the Alexandria database"}, "ground_state": {"method": "r²SCAN", "program": "dft", "energy_above_hull_meV_per_atom": 68, "magnetic_order": "none"}, "notes_on_the_results": {"notes": ["The free electrons' plasma energy is 5.96 eV (6.6 across c and 4.5 along c). The plasmon is given for light polarised across c, where the crystal conducts best. With the transitions between bands, the lowest plasmon lies at 11.43 eV, where that polarisation's ε₁ rises through zero and ε₂, with the free electrons' part, is 0.15.", "For light polarised across c, the ε₂ of the transitions between bands is already over 1 at 0.3 eV, the lowest energy that is looked at, so no onset is given. A clear window, in which it stays under 1 just above the plasmon, is looked for only where the plasmon lies under 5 eV.", "The absorption of a small sphere of it in water has no strong, clear peak between 0.5 and 5 eV, but rises to 145 μm² per μm³ by 5 eV. The sphere's plasmon needs ε₁ near −3.5 and a small ε₂."]}, "run_times": {"this_property": ["r²SCAN single point with independent-particle optics (16 atoms, 196 k-points, 98-point k-mesh for the optics, 230 bands, k·p interpolation between the k-points): 3.2 min on 4 vCPUs (Intel Xeon)."]}}